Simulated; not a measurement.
{"formula": "LaZrTa3O11", "space_group": "C2", "property": "electric field gradients and quadrupole couplings", "method": {"name": "r²SCAN", "program": "dft", "known_error": "In our tests on 74 crystals, 83 quadrupole couplings of various elements lay typically 10% from the measured ones, and within 25% four times in five, though small ones can be far off."}, "notes": ["The gradients are for atoms at rest. Vzz is the tensor's principal value of largest size. A coupling is the size of eQVzz/h, for the isotope's tabulated quadrupole moment Q (Stone, IAEA, INDC(NDS)-0833, 2021). A site's number counts its element's sites in the structure's order.", "Spin–orbit coupling is left out, which can move the gradients at and beside Ta. In our tests it moved some heavy elements' by next to nothing, and Bi's in Bi₂Se₃ by over half.", "The remaining notes are on the crystal's structure and ground state.", "In a wide-gap oxide of Ti, V, Nb, Ta, Mo or W, the gap in r²SCAN is typically 0 to 15% below the measured edge of absorption, by our tests.", "With spin–orbit coupling a gap in r²SCAN is usually too narrow, so it needn't be nearer the real one than the gap without."], "caution": "Some of these results are doubtful; see the notes after them.", "values": {"sites": {"La1": {"Vzz_1e21_V_per_m2": -6.73, "asymmetry": 0.92, "Vzz_axis": "at 55° to its shortest bond (to O)", "isotope": "139La", "quadrupole_coupling_size_MHz": 33.5, "highest_NQR_line_MHz": 6.53}, "La2": {"Vzz_1e21_V_per_m2": -7.06, "asymmetry": 0.63, "Vzz_axis": "at 47° to its shortest bond (to O)", "isotope": "139La", "quadrupole_coupling_size_MHz": 35.2, "highest_NQR_line_MHz": 7.22}, "Zr": {"Vzz_1e21_V_per_m2": -9.26, "asymmetry": 0.8, "isotope": "91Zr", "quadrupole_coupling_size_MHz": 39.4, "highest_NQR_line_MHz": 10.8}, "Ta1": {"Vzz_1e21_V_per_m2": -12.9, "asymmetry": 0.43, "isotope": "181Ta", "quadrupole_coupling_size_MHz": 987, "highest_NQR_line_MHz": 208}, "Ta2": {"Vzz_1e21_V_per_m2": -7.5, "asymmetry": 0.84, "isotope": "181Ta", "quadrupole_coupling_size_MHz": 575, "highest_NQR_line_MHz": 114}, "Ta3": {"Vzz_1e21_V_per_m2": 23.9, "asymmetry": 0.48, "isotope": "181Ta", "quadrupole_coupling_size_MHz": 1835, "highest_NQR_line_MHz": 384}, "Ta4": {"Vzz_1e21_V_per_m2": 25.6, "asymmetry": 0.33, "isotope": "181Ta", "quadrupole_coupling_size_MHz": 1965, "highest_NQR_line_MHz": 416}, "O1": {"Vzz_1e21_V_per_m2": -2.21, "asymmetry": 0.66, "isotope": "17O", "quadrupole_coupling_size_MHz": 1.37, "highest_NQR_line_MHz": 0.383}, "O2": {"Vzz_1e21_V_per_m2": -2.06, "asymmetry": 0.7, "isotope": "17O", "quadrupole_coupling_size_MHz": 1.28, "highest_NQR_line_MHz": 0.354}, "O3": {"Vzz_1e21_V_per_m2": -2.53, "asymmetry": 0.68, "isotope": "17O", "quadrupole_coupling_size_MHz": 1.56, "highest_NQR_line_MHz": 0.436}, "O4": {"Vzz_1e21_V_per_m2": -2.26, "asymmetry": 0.63, "isotope": "17O", "quadrupole_coupling_size_MHz": 1.4, "highest_NQR_line_MHz": 0.392}, "O5": {"Vzz_1e21_V_per_m2": 3.72, "asymmetry": 0.27, "isotope": "17O", "quadrupole_coupling_size_MHz": 2.3, "highest_NQR_line_MHz": 0.681}, "O6": {"Vzz_1e21_V_per_m2": 2.12, "asymmetry": 0.86, "isotope": "17O", "quadrupole_coupling_size_MHz": 1.31, "highest_NQR_line_MHz": 0.356}, "O7": {"Vzz_1e21_V_per_m2": -2.26, "asymmetry": 0.48, "isotope": "17O", "quadrupole_coupling_size_MHz": 1.4, "highest_NQR_line_MHz": 0.402}, "O8": {"Vzz_1e21_V_per_m2": -1.2, "asymmetry": 0.37, "isotope": "17O", "quadrupole_coupling_size_MHz": 0.745, "highest_NQR_line_MHz": 0.218}, "O9": {"Vzz_1e21_V_per_m2": -1.31, "asymmetry": 0.66, "isotope": "17O", "quadrupole_coupling_size_MHz": 0.813, "highest_NQR_line_MHz": 0.228}, "O10": {"Vzz_1e21_V_per_m2": -2.65, "asymmetry": 0.34, "isotope": "17O", "quadrupole_coupling_size_MHz": 1.64, "highest_NQR_line_MHz": 0.482}, "O11": {"Vzz_1e21_V_per_m2": 2.06, "asymmetry": 0.91, "isotope": "17O", "quadrupole_coupling_size_MHz": 1.27, "highest_NQR_line_MHz": 0.342}}}, "structure": {"cell": {"a": 6.297, "b": 10.872, "c": 12.506, "beta": 90.22}, "sites": [["La", "2a", 0, 0, 0], ["La", "2b", 0, 0.3341, 0.5], ["Zr", "4c", 0.1778, 0.8473, 0.2485], ["Ta", "2a", 0, 0.3339, 0], ["Ta", "2b", 0, 0.9961, 0.5], ["Ta", "4c", 0.138, 0.1689, 0.2518], ["Ta", "4c", 0.1794, 0.4888, 0.2495], ["O", "4c", 0.0045, 0.0032, 0.7915], ["O", "4c", 0.0012, 0.3347, 0.2916], ["O", "4c", 0.0893, 0.1978, 0.0955], ["O", "4c", 0.0938, 0.1378, 0.4056], ["O", "4c", 0.1235, 0.5476, 0.7494], ["O", "4c", 0.1391, 0.7929, 0.7515], ["O", "4c", 0.1514, 0.4532, 0.0955], ["O", "4c", 0.1582, 0.8821, 0.4134], ["O", "4c", 0.2409, 0.8549, 0.085], ["O", "4c", 0.2459, 0.4813, 0.4047], ["O", "4c", 0.2513, 0.6623, 0.2512]], "relaxed_in": "r²SCAN", "starting_structure": "a calculated one from the Materials Project"}, "ground_state": {"method": "r²SCAN", "program": "dft", "energy_above_hull_meV_per_atom": 0, "magnetic_order": "none"}, "notes_on_the_results": {"notes": ["Where the asymmetry is near 1, Vzz's sign and axis say little."]}, "run_times": {"this_property": ["r²SCAN single point with electric field gradients (32 atoms, 108 k-points): 29 s on 16 vCPUs (AMD EPYC)."]}}